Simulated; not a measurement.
{"formula": "ScNpBr6", "space_group": "C2/m", "property": "relaxed structure and formation energy", "method": {"name": "r²SCAN+rVV10", "program": "dft", "known_error": "On compounds of Pa to Cm in our tests, with or without rVV10, it missed over 50 measured formation enthalpies by 0.07 to 0.08 eV per atom and 147 volumes by 2.2% on average."}, "notes": ["A learned potential took the relaxation's first steps, and DFT finished it. No distortion of lower symmetry was looked for, except any that an order of spins or orbitals brings, so the crystal may be unstable against one.", "The values with spin–orbit coupling rest on a further run, with no atom moved and the spins started along c. All the others leave it out. With Pa to Cm we haven't tested the coupling's effect on the formation energy against measurement, and it can differ much between functionals and between programs.", "The hull is built from a list of measured and predicted phases of these elements, in the same method. Most of those were relaxed by a learned potential and then loosely by DFT, which in a few left the potential's cell as it was.", "In our tests the cohesive energies of 22 transition metals missed by 0.4 eV per atom on average, and a compound carries its elements' errors in proportion.", "In our tests the cohesive energies of Th to Cm missed by up to 1 eV per atom.", "A label such as Br1 counts that element's sites, in the structure's order.", "Our list of phases has no other structure of this formula, so none was compared.", "A partly filled 5f shell has several states in r²SCAN, and a calculation can end in one that is up to 0.1 eV per atom above the lowest, with another gap and another ranking of the magnetic orders.", "The moments on neptunium are the spins alone, without the orbital moment, which opposes the spin and is usually as large or larger. The real moments on neptunium, and their order, may be quite different, or they may vanish.", "Neptunium has no stable isotope, so this crystal is radioactive.", "With spin–orbit coupling a gap in r²SCAN+rVV10 is usually too narrow, so it needn't be nearer the real one than the gap without.", "r²SCAN+rVV10 can choose the wrong magnetic order, or give one to a crystal that really has none."], "caution": "Some of these results are doubtful; see the notes after them.", "values": {"formation_energy_eV_per_atom": -1.874, "energy_above_hull_meV_per_atom": 79, "cohesive_energy_eV_per_atom": 4.13, "band_gap_eV": 1.46, "gap_is_direct": false, "least_direct_gap_eV": 1.55, "density_g_per_cm3": 4.88, "volume_Å3_per_atom": 32.4, "magnetic_order": "ferromagnetic", "kind_of_order_is_decided_in_this_method": false, "net_moment_μB_per_formula_unit": 4.0, "formation_energy_with_spin_orbit_eV_per_atom": -1.841, "band_gap_with_spin_orbit_eV": 1.19, "dimensions_of_bonding": 2, "is_polar": false, "nearest_neighbours_Å": {"Sc–Br": 2.65, "Np–Br": 2.87}, "neighbours": {"Sc": "6 Br at 2.65 Å [ScBr₆ octahedron]", "Np": "6 Br (2 at 2.87 and 4 at 2.89 Å) [NpBr₆ octahedron, angles 81 to 99°]", "Br1": "1 Sc at 2.65 Å and 1 Np at 2.87 Å", "Br2": "1 Sc at 2.65 Å and 1 Np at 2.89 Å"}, "lowest_mixture_of_other_formulas": [{"formula": "NpBr3", "space_group": "P6_3/m", "share_of_atoms": 0.5, "formation_energy_eV_per_atom": -1.952, "structure_is_from": "the Materials Project"}, {"formula": "ScBr3", "space_group": "R-3", "share_of_atoms": 0.5, "formation_energy_eV_per_atom": -1.954, "structure_is_by_analogy": true}], "energy_above_that_mixture_meV_per_atom": 79}, "structure": {"cell": {"a": 6.888, "b": 11.564, "c": 6.813, "beta": 107.2}, "sites": [["Sc", "2a", 0, 0, 0], ["Np", "2d", 0, 0.5, 0.5], ["Br", "4i", 0.2473, 0, 0.7673], ["Br", "8j", 0.2235, 0.1625, 0.236]], "relaxed_in": "r²SCAN+rVV10", "before_relaxation": {"source": "a calculated one from the Alexandria database", "space_group": "C2/m", "cell": {"a": 6.909, "b": 13.062, "c": 6.872, "beta": 107.36}, "sites": [["Sc", "2a", 0, 0, 0], ["Np", "2d", 0, 0.5, 0.5], ["Br", "4i", 0.2421, 0, 0.7586], ["Br", "8j", 0.2305, 0.1446, 0.2326]]}}, "notes_on_the_results": {"notes": ["Through its 6 Br, Sc shares edges with 2 Np, and corners with 2 Np. Through its 6 Br, Np shares edges with 2 Sc, and corners with 2 Sc.", "The strongest bonds, judged by their lengths, form layers, and the shortest contact between those is Br–Br at 3.91 Å.", "The formation energy is relative to hcp Sc (ferromagnetic in r²SCAN+rVV10, unlike the real metal; the moments lower that metal by about 40 meV per Sc atom), α-Np and solid Br₂.", "The magnetic order is undecided, since the lowest states are too close to rank with confidence.", "The gap depends on the order: in r²SCAN+rVV10 and on the same k-points, another state, with opposed spins and no net moment, has a gap that is 0.14 eV wider.", "The band gap is indirect, from Γ to the zone-boundary point k = (0, 1, 0). Both edges of the gap belong to the majority spin. The least direct gap within one spin lies at the zone-boundary point k = (0, 1, 0). r²SCAN puts the filled 5f levels of neptunium too high and the empty ones too low, so the real gap may be much wider than r²SCAN's, as it was by 1.5 to 2 eV in our tests of three dioxides. Here k is in the reciprocal axes of the conventional cell."]}, "run_times": {"relaxation_and_ground_state": ["The learned potential PET-OMat, first guess at the structure, which DFT may not use (8 atoms): 11 s on 4 vCPUs (AMD EPYC).", "r²SCAN+rVV10 single point, 9 runs (spin-polarised): from 14 s (8 atoms, 32 k-points, light settings) to 2.2 min (8 atoms, 36 k-points) on 4 vCPUs, summing to 4.3 min.", "r²SCAN+rVV10 single point, 14 runs (spin-polarised): from 9 s (16 atoms, 21 k-points, light settings) to 3.0 min (32 atoms, 48 k-points) on 16 vCPUs, summing to 8.6 min.", "r²SCAN+rVV10 relaxation, 6 runs (spin-polarised): from 64 s (8 atoms, 32 k-points, 4 steps) to 8.0 min (16 atoms, 96 k-points, 2 steps) on 16 vCPUs, summing to 18 min.", "r²SCAN+rVV10 relaxation, 2 runs (spin-polarised, 2 steps): 94 s (16 atoms, 90 k-points) and 16 min (32 atoms, 48 k-points) on 32 vCPUs.", "r²SCAN+rVV10 single point with band energies, 4 runs (8 atoms, 192 k-points, spin-polarised): from 36 s (bands at 17 k-points) to 40 s (bands at 27 k-points) on 16 vCPUs (AMD EPYC), summing to 2.5 min.", "r²SCAN+rVV10 single point with band energies (8 atoms, 3×3×3 k-mesh, bands at 15 k-points, spin-polarised): 38 s on 4 vCPUs (AMD EPYC).", "r²SCAN+rVV10+SOC single point with band energies, 2 runs (8 atoms, 3×3×3 k-mesh): 1.9 min (bands at 15 k-points) and 2.5 min (with a search for the band edges over many further k-points) on 16 vCPUs (AMD EPYC).", "Together these used 19 vCPU-hours."]}}